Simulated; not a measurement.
{"formula": "Au2ZrAl", "space_group": "Fm-3m", "property": "Mössbauer parameters", "of": {"nucleus": "197Au"}, "method": {"name": "r²SCAN", "program": "dft", "known_error": "In our tests on ten salts, and no alloy, its splittings missed the measured ones by 0.4 mm/s on average, and by as much where they were small."}, "notes": ["The parameters are for atoms at rest. They are calculated with harder PAW data than usual. Velocities are for the γ ray of 77.3 keV.", "The line was fitted to shifts from −1.47 to +2.45 mm/s, so one outside that range may be further off.", "The values leave out spin–orbit coupling."], "values": {"sites": {"Au": {"isomer_shift_mm_per_s": null, "quadrupole_splitting_mm_per_s": 0}}}, "structure": {"cell": {"a": 6.61}, "sites": [["Au", "8c", 0.25, 0.25, 0.25], ["Zr", "4a", 0, 0, 0], ["Al", "4b", 0.5, 0.5, 0.5]], "relaxed_in": "r²SCAN", "starting_structure": "a calculated one from the Materials Cloud three-dimensional crystals database, as copied in the data set Massive Atomic Diversity"}, "ground_state": {"method": "r²SCAN", "program": "dft", "energy_above_hull_meV_per_atom": 39, "magnetic_order": "none"}, "notes_on_the_results": {"notes": ["At Au the isomer shift comes out as +4.59 mm/s.", "By Löwdin's projections, Au's d orbitals hold 9.57 electrons. These counts move charge from anions to cations, so they compare only between sites with like neighbours, and to about 0.03 electron.", "The isomer shift is against a source in Pt, from the density at the nucleus by a straight line that is fitted to the measured shifts of 12 sites. It misses those by nearly a fifth of their range, so the shift isn't given as a value."]}, "run_times": {"this_property": ["r²SCAN single point with electric field gradients, 2 runs (4 atoms, 800 eV cutoff): 16 s (5,488 k-points) and 37 s (24×24×24 k-mesh) on 4 vCPUs (AMD EPYC).", "r²SCAN single point (4 atoms, 14×14×14 k-mesh): 6 s on 4 vCPUs (AMD EPYC).", "Together these used 3.9 vCPU-minutes."]}}